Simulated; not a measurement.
{"formula": "ZnS", "space_group": "P6_3mc", "property": "vacancy", "of": {"defect": "Zn vacancy", "site": ["Zn", "2b", "1/3", "2/3", 0.8332], "charge": 0}, "method": {"name": "r²SCAN supercell, relaxed in a fixed cell", "program": "dft", "known_error": "In 25 pure metals the vacancy's energy was 0.3 eV from the measured one on average and up to 1.1 eV off, and five vacancies other than O's in compounds with a gap were 0.2 to 1.1 eV too low; no alloy or metallic compound was checked, and of magnetic compounds only two oxides, whose O vacancies were 0.3 and 0.9 eV too high."}, "notes": ["Those differ slightly, which adds to the error of any difference between the runs, and can by itself fail a check.", "It is in a supercell of 84 atoms that repeats every 10.1 Å.", "In the compound the chemical potential of Zn is at most its element's, and wherever it is lower, the vacancy costs less by as much.", "A hybrid might put the form with bonded anions lowest, since a functional without exact exchange favours holes that are spread out. HSE with 34.5% exact exchange and spin–orbit coupling puts the Te–Te pair of CdTe's Cd vacancy 0.52 eV under the tetrahedral form (Kavanagh et al., arXiv:2103.00984).", "This functional tends to spread holes that may really be localised, with a distortion and a deep level, and no starting structure was made to localise a single one.", "Only the neutral defect was calculated, though in a crystal with a gap a charged one may cost less.", "An element's sites are numbered in the order in which the structure lists them.", "The remaining notes are on the crystal's structure and ground state.", "The gap in r²SCAN is typically 20 to 30% too narrow, by our tests."], "caution": "Some of these results are doubtful; see the notes after them.", "values": {"formation_energy_with_its_atom_put_in_its_element_eV": 4.65, "the_same_with_no_atom_moved_eV": 4.8, "element_as": "hcp Zn (space group P6_3/mmc)", "change_of_net_moment_muB": null}, "structure": {"cell": {"a": 3.81, "c": 18.689}, "sites": [["Zn", "2a", 0, 0, 0], ["Zn", "2b", "1/3", "2/3", 0.1668], ["Zn", "2b", "1/3", "2/3", 0.8332], ["S", "2a", 0, 0, 0.1251], ["S", "2b", "1/3", "2/3", 0.2916], ["S", "2b", "1/3", "2/3", 0.9581]], "relaxed_in": "r²SCAN", "starting_structure": "a calculated one from the Materials Project"}, "ground_state": {"method": "r²SCAN", "program": "dft", "energy_above_hull_meV_per_atom": 0, "magnetic_order": "none"}, "notes_on_the_results": {"notes": ["Of the sites that DFT relaxed, the cheapest is Zn3.", "Relaxing moves the nearest atoms: 4 S by 0.07 Å inwards.", "It has a moment of 1.08 μB. This cell's electrons don't divide between the spins in whole numbers, as a lone defect's would, so its moment is unsure. The crystal's gap in r²SCAN is 2.73 eV, and the vacancy leaves 2.0 holes in the valence band or near it. Electrons or holes crowd the band of so small a cell, and an estimate of that, 0.03 eV, has been taken off the energy.", "A learned potential (PET-OMat) gave DFT its first guesses, and found no other low minimum by pushing the atoms around this vacancy. Six further starting structures for DFT had a new bond between two of the vacancy's anions. Those gave no clearly lower form. Also relaxed: Zn1 from its first guess, at the same energy (its largest move is Zn's 0.08 Å); Zn2 from its first guess, 0.01 eV higher (its largest move is Zn's 0.08 Å); Zn2 from a starting structure with bonded anions, 0.16 eV higher (its largest move is S's 0.87 Å and its shortest new contact is S–S at 2.12 Å); Zn3 from a starting structure with bonded anions, 0.19 eV higher; Zn2 from a starting structure with bonded anions, 0.19 eV higher; Zn1 from a starting structure with bonded anions, 0.19 eV higher; Zn3 from a starting structure with bonded anions, 0.21 eV higher; Zn1 from a starting structure with bonded anions, 0.37 eV higher."]}, "run_times": {"this_property": ["The learned potential PET-OMat, relaxations of a supercell with a vacancy (83 atoms, 3 defect positions): 45 s on 16 vCPUs (Intel Xeon).", "r²SCAN relaxation in a fixed cell, 12 runs (4 k-points): from 25 s (83 atoms, 4 steps) to 65 s (83 atoms, 8 steps) on 16 vCPUs (AMD EPYC), summing to 7.8 min.", "r²SCAN single point, 24 runs (83 atoms, spin-polarised): from 31 s (4 k-points) to 1.8 min (12 k-points) on 16 vCPUs (AMD EPYC), summing to 20 min.", "r²SCAN single point, 2 runs (12 atoms): 10 s (28 k-points) and 20 s (84 k-points) on 4 vCPUs (AMD EPYC).", "r²SCAN relaxation in a fixed cell (83 atoms, 4 k-points, spin-polarised, 2 steps): 5.0 min on 16 vCPUs (AMD EPYC).", "Together these used 9.0 vCPU-hours.", "Its runs, timed or not, include those on the perfect crystal, but not any shared ones behind its element's energy."]}}